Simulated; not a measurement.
{"step": "chain-C6* → 2 CCC*", "abbreviations": {"chain-C6": "a chain of bare carbon atoms, C6"}, "face": "Rh(111)", "about": "Part of a survey of atoms and small clusters of C, B, Si and P, some with N or O, which a precursor or co-reactant might leave in the thermal atomic layer deposition of Rh on itself. The slab was cut from the crystal at rev-vdW-DF2's lattice (a = 3.811 Å), and is 6.6 Å thick, with its lowest 50% of atoms held. In rev-vdW-DF2's tests of this slab with Cl, CO and an adatom, a finer k-mesh than the energies' moved an energy of adsorption by up to 0.01 eV (0.6%), a wider cell (where the site was the same) by 0.04 eV (2.1%), and more held layers by 0.06 eV (3.0%), where the percentages are of those energies' mean size. The clean slab has no moment in rev-vdW-DF2, but r²SCAN+rVV10 has a magnetic state that is 3 meV an atom lower, which isn't used.", "method": "Plane-wave PAW DFT in our DFT code. rev-vdW-DF2 made the structures and vibrations, from starts that learned potentials proposed, and r²SCAN+rVV10, optB88-vdW and RPBE are single points on those structures. optB88-vdW is close kin to rev-vdW-DF2, so their agreement shows little, and RPBE has no dispersion, so it binds large fragments too weakly. A star marks what is adsorbed. Each fragment is alone in its cell on a clean face, where a film that grows is crowded and rough. Energies are electronic, with no zero-point energy unless they say so. The slab is Rh64, with its lowest 32 atoms held, in a cell of 1.01 nm² by 22.5 Å, with a dipole correction. Its k-mesh is 2×2 shifted for structures and 3×3 shifted for energies, which are extrapolated from a Gaussian smearing of 0.2 eV. Each energy had a search for lower electronic states. rev-vdW-DF2's also tested for a magnet, and the other methods have spin only where it found one. Wavenumbers are with the slab held still, so by the reduced mass the stretch of a bond to one of its atoms is too low, by up to about half where that atom is much the lighter. Reactants and products are each at their lowest found, and apart, from runs that aren't among those timed here. Atoms count as bonded within 1.22 times the sum of their covalent radii plus 0.1 Å, and hollows of different stacking aren't told apart.", "search": "The learned potential PET-MAD began 18 scans and 40 guesses with the bonds half made, and refined the lowest, which it also tried at 24 other places. Another learned potential climbed from 32 copies of the lowest tops. DFT tried 2 of the lowest paths, and a lower one may exist. Moves between sites and conformers are taken to be faster than the step. One calculator jumped between all these structures, which is the likely cause of any warning on its trajectory's energy.", "known_errors": ["Against 15 barriers of small molecules on Ru, Rh, Ir and NiAl, derived from measurements (three are those of functionals that match molecular beams, one of them RPBE), the mean absolute error was 0.41 eV (46% of the mean size) in rev-vdW-DF2, 0.50 (55%) in r²SCAN+rVV10, 0.35 (39%) in optB88-vdW and 0.16 (18%) in RPBE. On average rev-vdW-DF2 put the 7 from the gas 0.56 eV (77%) too low, the 5 splittings on the surface 0.29 eV (31%) too low and the 3 recombinations 0.28 eV (22%) too high. In rev-vdW-DF2, 29 differences between them of over 0.2 eV (0.87 on average) were 58% off, and 86% had the right sign. So rev-vdW-DF2 missed our pass mark (0.2 eV and 25%, with differences under 50% off and 85% right in sign). RPBE met it. Trends between faces are barely tested. No measured case had a halogen, a precursor or a large ligand, or was on Mo or a silicide.", "No measured case had B, Si, P, a bare cluster or a C–C scission, and the error in an energy of formation grows with each atom.", "A random 162 steps were searched again on PET-MAD alone, about three times as hard and from another seed. In rev-vdW-DF2 its top was over 0.1 eV lower (about 14% of a typical barrier) in 24, and that much higher in 11. Only 10 of the lower ones were converged saddles that lead to the products, and those were at most 0.5 eV lower.", "As a test of the program alone, VASP made r²SCAN+rVV10 single points on the same structures for 1099 steps of smaller fragments without spin. Its barriers differed from our DFT code's by a mean 0.004 eV (0.6% of their mean size), and by at most 0.03."], "outcome": "The top is a saddle that was converged on DFT's forces, with a negative curvature along its mode. DFT relaxations from its two sides gave the structures before and after it. Those could stop at 0.05 eV/Å, so either may be a shelf and no true minimum.", "top_above_the_reactants_eV": {"rev-vdW-DF2": 1.59, "r²SCAN+rVV10": 1.65, "optB88-vdW": 1.65, "RPBE": 1.57, "range": "0.08 eV, 5% of their mean size (0.06 eV without RPBE)"}, "reaction_energy_eV": {"rev-vdW-DF2": 0.23, "r²SCAN+rVV10": 0.09, "optB88-vdW": 0.33, "RPBE": 0.28, "range": "0.24 eV, 103% of their mean size (0.24 eV without RPBE)", "signs": "agree"}, "rates": {"about": "By transition-state theory, at kT/h over the highest in free energy of the top and the two sides, with no tunnelling, diffusion or count of equivalent paths. Where two fragments meet, a constant is per site, and is to be multiplied by both coverages. The adsorbate's atoms vibrate harmonically on a rigid slab, with imaginary modes and those under 50 cm⁻¹ raised to that, which understates the entropy of what is loosely bound.", "°C": [200, 300, 400], "forward": {"rev-vdW-DF2_zero_point_change_to_the_top_eV": -0.05, "rev-vdW-DF2_prefactor_over_the_top_at_300_°C_per_s": "9.9e+11", "log10_rate_constant_per_s": {"rev-vdW-DF2": [-4.5, -1.6, 0.4], "r²SCAN+rVV10": [-5.1, -2.1, 0.0], "optB88-vdW": [-5.0, -2.1, 0.0], "RPBE": [-4.2, -1.4, 0.6], "range": [0.9, 0.7, 0.6], "range_without_RPBE": [0.6, 0.5, 0.4]}}, "backward": {"rev-vdW-DF2_zero_point_change_to_the_top_eV": -0.02, "rev-vdW-DF2_prefactor_over_the_top_at_300_°C_per_s": "1.0e+13", "log10_rate_constant_per_s": {"rev-vdW-DF2": [-1.3, 1.2, 3.0], "r²SCAN+rVV10": [-3.4, -0.5, 1.6], "optB88-vdW": [-0.7, 1.7, 3.4], "RPBE": [-0.5, 1.9, 3.6], "range": [2.9, 2.4, 2.0], "range_without_RPBE": [2.7, 2.2, 1.8]}}}, "in_rev-vdW-DF2": {"apart": {"chain-C6*": "C to 3 Rh (×2); C to 2 Rh (×2); C to 1 Rh (×2)", "CCC*": "C to 3 Rh (×2); C to 1 Rh"}, "along_the_path": {"before": {"eV_against_the_top_on_the_structures_mesh": -1.28, "parting_C3–C4_Å": 1.39, "bonded": "C to 3 Rh (×2); C to 2 Rh (×4)"}, "top": {"eV_against_the_top_on_the_structures_mesh": 0.0, "parting_C3–C4_Å": 2.05, "bonded": "C to 3 Rh (×2); C to 2 Rh (×4)"}, "after": {"eV_against_the_top_on_the_structures_mesh": -0.96, "parting_C3–C4_Å": 2.91, "bonded": "C to 3 Rh (×4); C to 1 Rh (×2)"}}, "at_the_top": {"bonds_to_the_slab_Å": {"C1–Rh(s)": [2.0, 2.01, 2.08], "C2–Rh(s)": [2.12, 2.39], "C3–Rh(s)": [1.98, 2.02], "C4–Rh(s)": [1.99, 2.02], "C5–Rh(s)": [2.11, 2.37], "C6–Rh(s)": [2.0, 2.01, 2.08]}, "own_bonds_Å": {"C1–C2": 1.38, "C2–C3": 1.37, "C4–C5": 1.37, "C5–C6": 1.38}, "bader_charge_e": -1.24, "bader_charges_e": {"C1": -0.23, "C2": -0.28, "C3": -0.11, "C4": -0.11, "C5": -0.28, "C6": -0.23}, "work_function_eV": {"clean": 5.43, "with_it": 5.36}, "d_band_centre_of_the_bonded_atoms_when_clean_eV": -1.77, "largest_move_of_a_slab_atom_Å": 0.77, "wavenumbers_cm-1": "408i 116 238 248 325 382 393 413 418 421 437 483 494 506 973 1009 1439 1455", "structure_Å": "C1 0.00 0.00 1.46; C2 -0.72 1.13 1.75; C3 -1.42 2.28 1.53; C4 -2.44 4.06 1.53; C5 -3.10 5.24 1.74; C6 -3.72 6.44 1.45; Rh(s) -1.09 -0.98 0.08; Rh(s) 0.42 1.42 0.00; Rh(s) -3.81 8.32 0.76; Rh(s) -2.44 1.36 0.10; Rh(s) -0.95 3.74 0.21; Rh(s) -3.76 3.65 0.11; Rh(s) -2.27 6.09 0.00; Rh(s) -5.11 6.00 0.07"}}, "notes_on_the_results": {"doubts": ["The top moves an atom of the slab by 0.77 Å, so it doesn't simply lie on the face as that was cut."]}, "run_times": ["a search for a fragment's poses with the learned potential PET-MAD (70 atoms): 362 s on 16 vCPUs (AMD EPYC).", "a search for a step's saddles with the learned potential PET-MAD (70 atoms): 570 s on 16 vCPUs (Intel Xeon).", "rev-vdW-DF2 search for a saddle and its ends in our DFT code, with the learned potential PET-MAD choosing the steps (70 atoms): 1,311 s on 16 vCPUs (Intel Xeon).", "rev-vdW-DF2 relaxation of a slab in our DFT code (64 atoms): 27 s on 16 vCPUs (AMD EPYC).", "rev-vdW-DF2 single point on a slab in our DFT code, with a search for lower electronic states, 3 runs (64 to 70 atoms): 21 to 261 s each on 16 vCPUs (AMD EPYC).", "r²SCAN+rVV10 single point on a slab in our DFT code, with a search for lower electronic states, 2 runs (64 to 70 atoms): 103 to 608 s each on 16 vCPUs (AMD EPYC, Intel Xeon).", "optB88-vdW single point on a slab in our DFT code, with a search for lower electronic states, 2 runs (64 to 70 atoms): 42 to 43 s each on 16 vCPUs (AMD EPYC).", "RPBE single point on a slab in our DFT code, with a search for lower electronic states, 2 runs (64 to 70 atoms): 26 to 172 s each on 16 vCPUs (AMD EPYC, Intel Xeon).", "searches for saddles and their ends with a learned potential, and not DFT (70 atoms): 7 s on one shared H100.", "rev-vdW-DF2 force constants of an adsorbate by finite differences in our DFT code (70 atoms): 405 s on 16 vCPUs (AMD EPYC)."]}